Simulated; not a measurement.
{"formula": "Zn2(SeO4)(TeO3)", "space_group": "P2_1", "property": "electronic permittivity and Born charges", "method": {"name": "HSE06 perturbation theory, with the ions held, on the structure from r²SCAN", "program": "dft", "known_error": "In our tests of HSE06 on 19 crystals without moments, the electronic permittivity was typically 2% from the measured one, and at worst 35% too low."}, "notes": ["The indices and the reflectance, at normal incidence, hold well below the gap and above the vibrations, and the polarisability is by Clausius and Mossotti's relation. A single permittivity is a mean over directions, and the single index and the reflectance follow from the mean electronic permittivity. The principal indices are listed lowest first, and the birefringence is their spread.", "Tensors have x along a and y in the plane of a and b, and a Born tensor is that of the atom at its site's listed position, with a row for each direction of the field. An element's sites are numbered in the structure's order.", "The structure's stability wasn't tested in HSE06.", "The values leave out spin–orbit coupling.", "The remaining notes are on the crystal's structure and ground state.", "The gap in r²SCAN is typically 20 to 30% too narrow, by our tests."], "values": {"electronic_permittivity": 3.3, "refractive_index": 1.82, "principal_refractive_indices": [1.791, 1.798, 1.857], "birefringence": 0.067, "reflectance_below_the_gap": 0.084, "electronic_polarisability_Å3_per_formula_unit": 15.5, "electronic_permittivity_tensor": [[3.33, 0, 0.11], [0, 3.21, 0], [0.11, 0, 3.35]], "born_charges_e": [{"site": "Zn1", "mean": 2.44, "tensor": [[2.33, -0.31, 0.05], [0.04, 2.47, -0.2], [-0.08, -0.05, 2.53]]}, {"site": "Zn2", "mean": 2.34, "tensor": [[2.66, -0.09, 0.13], [0.3, 2.22, -0.06], [-0.06, 0.36, 2.16]]}, {"site": "Te", "mean": 3.4, "tensor": [[3.41, 0.1, 0.36], [0.27, 3.26, 0.91], [0.53, 0.8, 3.52]]}, {"site": "Se", "mean": 3.67, "tensor": [[3.58, -0.04, 0.32], [0.1, 3.24, -0.29], [0.37, 0.28, 4.2]]}, {"site": "O1", "mean": -1.78, "tensor": [[-1.8, 0.58, -0.39], [0.35, -2.4, 0.06], [-0.25, -0.18, -1.14]]}, {"site": "O2", "mean": -1.7, "tensor": [[-2.04, 0.55, 0.61], [0.3, -1.43, 0.17], [0.29, -0.06, -1.62]]}, {"site": "O3", "mean": -1.56, "tensor": [[-2.16, 0.57, -0.21], [0.39, -1.19, 0.1], [-0.21, 0.25, -1.34]]}, {"site": "O4", "mean": -1.8, "tensor": [[-1.6, -0.32, -0.57], [-0.66, -1.75, -0.85], [-0.17, -0.26, -2.06]]}, {"site": "O5", "mean": -1.56, "tensor": [[-1.81, 0.51, 0.25], [0.51, -1.45, -0.19], [0.27, -0.29, -1.41]]}, {"site": "O6", "mean": -1.84, "tensor": [[-1.37, 0.19, -0.7], [0.08, -1.44, -0.04], [-0.91, -0.07, -2.72]]}, {"site": "O7", "mean": -1.61, "tensor": [[-1.19, -0.05, 0.16], [-0.13, -1.53, 0.6], [0.23, 0.5, -2.12]]}]}, "structure": {"cell": {"a": 5.189, "b": 8.184, "c": 7.206, "beta": 101.9}, "sites": [["Zn", "2a", 0.0084, 0, 0.2441], ["Zn", "2a", 0.4587, 0.1928, 0.0202], ["Te", "2a", 0.0083, 0.9157, 0.8284], ["Se", "2a", 0.4568, 0.2977, 0.5766], ["O", "2a", 0.1806, 0.7109, 0.8498], ["O", "2a", 0.2142, 0.3762, 1.0005], ["O", "2a", 0.2378, 0.8493, 0.4312], ["O", "2a", 0.2478, 1.0015, 0.0438], ["O", "2a", 0.2902, 0.4601, 0.616], ["O", "2a", 0.31, 0.2241, 0.3665], ["O", "2a", 0.4605, 0.1536, 0.7381]], "relaxed_in": "r²SCAN", "starting_structure": "a calculated one from the Open Quantum Materials Database"}, "ground_state": {"method": "r²SCAN", "program": "dft", "energy_above_hull_meV_per_atom": 38, "magnetic_order": "none"}, "notes_on_the_results": {"notes": ["Light that passes straight through the layers has indices of 1.791 and 1.825, which differ by 0.034."]}, "run_times": {"this_property": ["HSE06 single point (22 atoms, 12 k-points): 17 s on 16 vCPUs (Intel Xeon).", "HSE06 DFPT permittivity and Born charges with their ground state (22 atoms, 12 k-points, further k-points of its own for the field's response): 2.5 min on 16 vCPUs (Intel Xeon).", "Together these used 45 vCPU-minutes."]}}